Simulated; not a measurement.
{"formula": "Sr4Ir6O19", "space_group": "I23", "property": "magnetic ground state among collinear orders", "method": {"name": "r²SCAN", "program": "The DFT code, and the DFT code for spin–orbit coupling, in r²SCAN's locally collinear form", "known_error": "On oxides and halides that come out as metals without a U in our tests, it told rightly whether a magnet has a net moment or is an antiferromagnet in 25 of 44, and gave moments to 32 of 38 that have no magnetic order. Its competing phases and elements may have used one too. Put on one zero, their energies agreed within 0.13 meV per atom in nine of ten, but about one magnetic run in fifty ended in another state."}, "notes": ["The moments are spins alone, and a site's is that within a sphere whose radius is about 0.4 of its atom's shortest bond. That holds only a third to three quarters of a 4d or 5d ion's spin.", "A label such as O2 counts that element's sites, in the structure's order.", "The values with spin–orbit coupling rest on a further run, with no atom moved and the spins started along c. All the others leave it out.", "Without a U, r²SCAN can turn an insulating oxide or halide with moments into a metal.", "The magnetic orders were compared without spin–orbit coupling, which is strong on Ir, and can change which is lowest.", "r²SCAN can give a metal moments that are too large, or that the real one lacks, and can choose the wrong order."], "caution": "Some of these results are doubtful; see the notes after them.", "structure": {"cell": {"a": 9.273}, "sites": [["Sr", "8c", 0.1488, 0.1488, 0.1488], ["Ir", "12e", 0.1613, 0.5, 0], ["O", "2a", 0, 0, 0], ["O", "12d", 0.3595, 0, 0], ["O", "24f", -0.0039, 0.2918, 0.3397]], "relaxed_in": "r²SCAN", "starting_structure": "a calculated one from the Alexandria database"}, "values": {"magnetic_order": "antiferromagnetic", "kind_of_order_is_decided_in_this_method": true, "net_moment_μB_per_formula_unit": 0.0, "site_moments_μB": {"Ir": [0.51, -0.51], "O2": [0.16, -0.16], "O3": [0.05, -0.05]}, "with_spin_orbit": {"sizes_of_spin_moments_μB": {"Ir": 0.38, "O": {"from": 0.01, "to": 0.12}}}, "without_it_on_the_same_k_points": {"sizes_of_spin_moments_μB": {"Ir": 0.52, "O": {"from": 0.01, "to": 0.16}}}, "list_of_orders": [{"order": "the ground state's order (spins opposed in none of the Ir–Ir pairs at 2.96 Å and all at 3.49 Å)", "energy_meV_per_magnetic_atom": -12.0}, {"order": "spins opposed in 1/3 of the Ir–Ir pairs at 2.96 Å and 5/6 at 3.49 Å (0.2 to 0.5 μB on Ir)", "energy_meV_per_magnetic_atom": -7.1}, {"order": "no moments", "energy_meV_per_magnetic_atom": 0}]}, "ground_state": {"method": "r²SCAN", "program": "The DFT code, and the DFT code for spin–orbit coupling, in r²SCAN's locally collinear form", "energy_above_hull_meV_per_atom": 0}, "notes_on_the_results": {"notes": ["By their coarse meshes of k-points, the list's energies can be several meV off.", "Spins are parallel out to 2.99 Å, and opposed in all of the Ir–Ir pairs at 3.48 Å. The spins form (111) layers 0.9 to 1.7 Å apart, two up and two down.", "This is the lowest state found from 12 collinear starts. The list's distances and energies, per Ir, are from rougher runs with fewer k-points, on the structure relaxed from parallel spins. With the two compared states relaxed and with the full k-points, this state lies 18.7 meV per Ir below the state without moments.", "By the formula's charges, its Ir has four 5d electrons, and in an octahedron spin–orbit coupling usually leaves such an ion with no moment (J = 0). So the real crystal may well have no moments on Ir, and no order of them. In our tests K₂OsBr₆ and Ba₂YIrO₆ kept their moments even with the coupling, though both are really non-magnetic (Warzanowski et al., doi:10.1103/PhysRevB.108.125120, 2023; and Hammerath et al., arXiv:1707.06027, 2017).", "The run with the coupling was started afresh, and also from larger moments. The starts ended within 0.1 meV per atom of each other, and the first is given.", "With spin–orbit coupling, Ir's spin density can point many ways within each atom, and r²SCAN has no unique form for that. The run with it takes the locally collinear form, which follows the spin's direction at each point. The gap and Ir's spin can depend strongly on that choice, and on the code. The projected form, which is the DFT code's default and takes only the spin along one axis, tends to give narrower gaps, and the multicollinear form wider ones. None is known to be the most accurate.", "The integral of the spin density's size, whatever its direction, is 4.94 μB per formula unit with the coupling and 6.63 without it."]}}